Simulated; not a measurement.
{"formula": "SnTe5", "space_group": "C2/m", "property": "one free layer's structure and bands, and the energy to peel it off the crystal", "method": {"name": "r²SCAN+rVV10", "program": "dft", "known_error": "In our tests its exfoliation energies lay within the wide scatter of measurements for three crystals and 35% under the one measurement for a fourth, and of gapless layers only graphene has been compared, whose work function it put 0.3 eV too low."}, "notes": ["The layer's values leave out spin–orbit coupling.", "The shortest contact between the crystal's layers is Te–Te.", "The layer was relaxed with about 14 Å of vacuum between its images, keeping its symmetry, and wasn't tested for distortions or unstable vibrations. Its cell is converged to about 0.3% by its stress, with any steps made between relaxations in fixed cells.", "The space group and the ground state are the bulk crystal's, as are the sizes of the errors in the later notes, though their warnings about the method hold for the layer too."], "caution": "Some of these results are doubtful; see the notes after them.", "values": {"exfoliation_energy_meV_per_Å2": 20.4, "exfoliation_energy_meV_per_atom": 100, "layer_band_gap_eV": 0.0, "layer_states_at_fermi_level_per_eV_per_atom": 0.12, "layer_band_overlap_eV": 0.05, "layer_work_function_eV": 5.24, "layer_magnetic_order": "none", "layer_thickness_between_outermost_nuclei_Å": 3.61, "layer_strain_when_freed_percent": -0.2, "layer_spacing_in_the_crystal_Å": 6.7, "shortest_contact_between_layers_Å": 3.88}, "structure": {"free_layer": {"layer_group_in_its_standard_setting": "p2/m11", "cell": {"a": 4.155, "b": 7.099, "gamma": 90.0}, "columns": ["element", "x", "y", "height_Å"], "atoms": [["Sn", 0.0, 0.0, 0.0], ["Te", 0.0, 0.328, -1.807], ["Te", 0.5, 0.8418, -1.772], ["Te", 0.5, 0.5, 0.0], ["Te", 0.5, 0.1582, 1.772], ["Te", 0.0, 0.672, 1.807]], "relaxed_in": "r²SCAN+rVV10"}, "bulk_crystal": {"cell": {"a": 13.623, "b": 4.165, "c": 7.114, "beta": 100.37}, "sites": [["Sn", "2a", 0, 0, 0], ["Te", "2d", 0, 0.5, 0.5], ["Te", "4i", 0.1359, 0, 0.3772], ["Te", "4i", 0.3666, 0, 0.1132]], "relaxed_in": "r²SCAN+rVV10", "starting_structure": "a calculated one from the Open Quantum Materials Database"}}, "ground_state": {"method": "r²SCAN+rVV10", "program": "dft", "energy_above_hull_meV_per_atom": 60, "magnetic_order": "none"}, "notes_on_the_results": {"notes": ["The layer's bands overlap only slightly, and the method makes gaps too narrow, so the real layer may have one.", "The remaining notes are on the crystal's structure and ground state.", "The crystal's relaxation began in space group P-1 with 6 atoms in the primitive cell, and ended within 0.03 Å of the higher symmetry of space group C2/m.", "Another structure of this formula, one from Alexandria in space group P2/m, lies 17 meV per atom below the crystal."]}, "run_times": {"this_property": ["r²SCAN+rVV10 single point, 7 runs (6 atoms, 1,040 k-points): 20 to 28 s each on 16 vCPUs (AMD EPYC), summing to 2.8 min.", "r²SCAN+rVV10 single point, 2 runs (6 atoms, 104 k-points, cell with vacuum): 20 to 23 s each on 4 vCPUs (AMD EPYC).", "r²SCAN+rVV10 relaxation in a fixed cell, 4 runs (6 atoms, 104 k-points, cell with vacuum): from 12 s to 17 s (both of those: 4 steps) on 16 vCPUs (AMD EPYC), summing to 56 s.", "r²SCAN+rVV10 single point with band energies, 2 runs (6 atoms, 104 k-points, cell with vacuum): 11 s (bands at 26 k-points) and 12 s (bands at 118 k-points) on 16 vCPUs (AMD EPYC).", "Together these used 69 vCPU-minutes."]}}